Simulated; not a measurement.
{"formula": "Cu2Al6O5(BO3)4", "space_group": "Cm", "property": "electric field gradients and quadrupole couplings", "method": {"name": "r²SCAN+U (U = 3 eV on Cu)", "program": "dft", "known_error": "In our tests on 74 crystals, none a known magnet or with a U, 83 quadrupole couplings lay typically 10% from the measured ones, but small ones can be far off, and in four salts with nearly degenerate d orbitals Fe's Mössbauer splittings were mostly 1.6 to 3 times too large."}, "notes": ["The gradients are for atoms at rest. Vzz is the tensor's principal value of largest size. A coupling is the size of eQVzz/h, for the isotope's tabulated quadrupole moment Q (Stone, IAEA, INDC(NDS)-0833, 2021). A site's number counts its element's sites in the structure's order.", "The gradients are those of the magnetic state, whose order, uneven filling of the orbitals or slight distortion can give a site a gradient or an asymmetry that the structure's symmetry forbids. Where it makes a site's atoms differ, the largest is given. An NQR line leaves out the hyperfine field of that order, which would split it.", "The remaining notes are on the crystal's structure and ground state.", "In our tests on ten oxides and oxychlorides of divalent Cu, the gap in r²SCAN with a U missed measured ones by 0.4 eV on average, and was from 1.0 too narrow to 0.4 too wide.", "r²SCAN+U can choose the wrong magnetic order, or give one to a crystal that really has none."], "caution": "Some of these results are doubtful; see the notes after them.", "structure": {"cell": {"a": 14.792, "b": 5.673, "c": 10.577, "beta": 134.37}, "sites": [["Cu", "2a", 0, 0, 0], ["Cu", "2a", 0.1572, 0, 0.9465], ["Al", "2a", 0.2127, 0, 0.3721], ["Al", "2a", 0.3705, 0, 0.3188], ["Al", "4b", 0.4323, 0.2509, 0.1538], ["Al", "4b", 0.4402, 0.2485, 0.6638], ["B", "2a", 0.4189, 0, 0.8988], ["B", "2a", 0.6814, 0, 0.8902], ["B", "2a", 0.6876, 0, 0.4189], ["B", "2a", 0.9448, 0, 0.4173], ["O", "2a", 0.0432, 0, 0.2302], ["O", "2a", 0.2047, 0, 0.1951], ["O", "2a", 0.3346, 0, 0.1083], ["O", "2a", 0.3969, 0, 0.5156], ["O", "2a", 0.4261, 0, 0.7749], ["O", "2a", 0.5591, 0, 0.2869], ["O", "2a", 0.8111, 0, 0.0338], ["O", "2a", 0.9408, 0, 0.5416], ["O", "2a", 0.9735, 0, 0.7998], ["O", "4b", 0.1146, 0.2952, 0.8182], ["O", "4b", 0.2533, 0.2875, 0.4841], ["O", "4b", 0.4164, 0.2046, 0.964], ["O", "4b", 0.444, 0.2883, 0.3509]], "relaxed_in": "r²SCAN+U (U = 3 eV on Cu)", "starting_structure": "a calculated one from the Materials Project"}, "values": {"sites": {"Cu1": {"Vzz_1e21_V_per_m2": 24.0, "asymmetry": 0.21, "Vzz_axis": "towards a neighbouring O", "isotope": "63Cu", "quadrupole_coupling_size_MHz": 128, "highest_NQR_line_MHz": 64.4}, "Cu2": {"Vzz_1e21_V_per_m2": 22.3, "asymmetry": 0.2, "Vzz_axis": "towards a neighbouring O", "isotope": "63Cu", "quadrupole_coupling_size_MHz": 119, "highest_NQR_line_MHz": 59.8}, "Al1": {"Vzz_1e21_V_per_m2": -0.69, "asymmetry": 0.19, "isotope": "27Al", "quadrupole_coupling_size_MHz": 2.45, "highest_NQR_line_MHz": 0.73}, "Al2": {"Vzz_1e21_V_per_m2": -1.19, "asymmetry": 0.29, "isotope": "27Al", "quadrupole_coupling_size_MHz": 4.21, "highest_NQR_line_MHz": 1.24}, "Al3": {"Vzz_1e21_V_per_m2": -1.48, "asymmetry": 0.57, "isotope": "27Al", "quadrupole_coupling_size_MHz": 5.26, "highest_NQR_line_MHz": 1.49}, "Al4": {"Vzz_1e21_V_per_m2": -1.71, "asymmetry": 0.43, "isotope": "27Al", "quadrupole_coupling_size_MHz": 6.06, "highest_NQR_line_MHz": 1.76}, "B1": {"Vzz_1e21_V_per_m2": 2.52, "asymmetry": 0.04, "isotope": "11B", "quadrupole_coupling_size_MHz": 2.47, "highest_NQR_line_MHz": 1.24}, "B2": {"Vzz_1e21_V_per_m2": 2.53, "asymmetry": 0.07, "isotope": "11B", "quadrupole_coupling_size_MHz": 2.49, "highest_NQR_line_MHz": 1.24}, "B3": {"Vzz_1e21_V_per_m2": 2.51, "asymmetry": 0.13, "isotope": "11B", "quadrupole_coupling_size_MHz": 2.46, "highest_NQR_line_MHz": 1.23}, "B4": {"Vzz_1e21_V_per_m2": 2.52, "asymmetry": 0.12, "isotope": "11B", "quadrupole_coupling_size_MHz": 2.48, "highest_NQR_line_MHz": 1.24}, "O1": {"Vzz_1e21_V_per_m2": 1.03, "asymmetry": 0.9, "isotope": "17O", "quadrupole_coupling_size_MHz": 0.638, "highest_NQR_line_MHz": 0.171}, "O2": {"Vzz_1e21_V_per_m2": -3.42, "asymmetry": 0.05, "isotope": "17O", "quadrupole_coupling_size_MHz": 2.12, "highest_NQR_line_MHz": 0.635}, "O3": {"Vzz_1e21_V_per_m2": 2.7, "asymmetry": 0.19, "isotope": "17O", "quadrupole_coupling_size_MHz": 1.67, "highest_NQR_line_MHz": 0.498}, "O4": {"Vzz_1e21_V_per_m2": 1.73, "asymmetry": 0.86, "isotope": "17O", "quadrupole_coupling_size_MHz": 1.07, "highest_NQR_line_MHz": 0.291}, "O5": {"Vzz_1e21_V_per_m2": 7.04, "asymmetry": 0.28, "isotope": "17O", "quadrupole_coupling_size_MHz": 4.36, "highest_NQR_line_MHz": 1.29}, "O6": {"Vzz_1e21_V_per_m2": 6.44, "asymmetry": 0.12, "isotope": "17O", "quadrupole_coupling_size_MHz": 3.99, "highest_NQR_line_MHz": 1.19}, "O7": {"Vzz_1e21_V_per_m2": 7.13, "asymmetry": 0.39, "isotope": "17O", "quadrupole_coupling_size_MHz": 4.41, "highest_NQR_line_MHz": 1.29}, "O8": {"Vzz_1e21_V_per_m2": 6.57, "asymmetry": 0.23, "isotope": "17O", "quadrupole_coupling_size_MHz": 4.07, "highest_NQR_line_MHz": 1.21}, "O9": {"Vzz_1e21_V_per_m2": 2.53, "asymmetry": 0.82, "isotope": "17O", "quadrupole_coupling_size_MHz": 1.56, "highest_NQR_line_MHz": 0.426}, "O10": {"Vzz_1e21_V_per_m2": 5.96, "asymmetry": 0.68, "isotope": "17O", "quadrupole_coupling_size_MHz": 3.69, "highest_NQR_line_MHz": 1.03}, "O11": {"Vzz_1e21_V_per_m2": 7.1, "asymmetry": 0.5, "isotope": "17O", "quadrupole_coupling_size_MHz": 4.39, "highest_NQR_line_MHz": 1.26}, "O12": {"Vzz_1e21_V_per_m2": 6.22, "asymmetry": 0.76, "isotope": "17O", "quadrupole_coupling_size_MHz": 3.85, "highest_NQR_line_MHz": 1.06}, "O13": {"Vzz_1e21_V_per_m2": 6.78, "asymmetry": 0.5, "isotope": "17O", "quadrupole_coupling_size_MHz": 4.2, "highest_NQR_line_MHz": 1.2}}}, "ground_state": {"method": "r²SCAN+U", "program": "dft", "energy_above_hull_meV_per_atom": 8, "magnetic_order": "antiferromagnetic"}, "notes_on_the_results": {"notes": ["By Löwdin's projections, Cu1's d orbitals hold 9.26 electrons, and dxy + dx²−y² − (dxz + dyz)/2 − dz² is +0.67, with z along the axis of Vzz; Cu2's d orbitals hold 9.27 electrons, and dxy + dx²−y² − (dxz + dyz)/2 − dz² is +0.66, with z along the axis of Vzz. These counts move charge from anions to cations, so they compare only between sites with like neighbours, and to about 0.03 electron. A positive imbalance makes Vzz more positive, but uneven p orbitals, which aren't counted, often outweigh it.", "Where the asymmetry is near 1, Vzz's sign and axis say little.", "The remaining notes are on the crystal's structure and ground state.", "The electrons with a U may settle in several states, and this is the lowest that a search found in this cell."]}, "run_times": {"this_property": ["r²SCAN+U single point with electric field gradients (58 atoms, 72 k-points, spin-polarised): 1.9 min on 16 vCPUs (AMD EPYC).", "r²SCAN+U single point (58 atoms, 72 k-points, spin-polarised): 3.5 min on 16 vCPUs (AMD EPYC).", "Together these used 86 vCPU-minutes."]}}